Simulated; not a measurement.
{"material": "amorphous Ti₀.₇Nb₀.₃O₂.₁₅ on GaAs", "family": "amorphous insulators on silicon, germanium and other cubic channels", "design": {"channel": "GaAs", "host": "Ti", "guest": "Nb", "share": 0.3, "nitrogen": 0}, "what": "one periodic stack of amorphous Ti₀.₇Nb₀.₃O₂.₁₅ and GaAs(001), with two interfaces", "formula": "Ga48Nb12Ti28As40O98", "method": "A stack is periodic, with two abrupt interfaces on GaAs(001), and has no native oxide, interlayer, hydrogen or fixed charge. Both of the channel's faces end in Ga. The insulator has just enough extra anions to take the electrons of the faces' cut bonds. The insulator was melted and quenched between the faces by the learned potential PET-MAD, with every mass set to 25 u, under restraints that keep the channel whole, its back bonds free of anions, the anions apart and the film unpolarised. Then r²SCAN relaxed it for up to about eight steps at one k-point, with the channel's inner planes held, and lined up the two sides by the potentials at their atoms. The insulator's edges are medians over 6 cells of the glass alone, which PET-MAD quenched and r²SCAN relaxed. They are from PBE0 with 1/ε∞ of exact exchange, in one snapshot of PET-MAD's zero-point and 300 K vibrations. The channel's edges are HSE06's at r²SCAN's lattice, with the valence edge raised as spin–orbit coupling raises r²SCAN's. The code is our DFT code, but for the channel's lattice and spin–orbit shift and the glass's ε∞, which are VASP's.", "check_against_measurements": {"summary": "This method failed its check, against internal photoemission from one group on 12 channels and photoemission from seven groups on silicon. Between channels, a change in the insulator's conduction edge over the channel's valence edge was 0.68 eV off (root mean square), where 0.5 was allowed and predicting no change gives 0.70. A change of insulator was 0.69 eV off for electrons, against 0.64, and 0.87 for holes, against 0.92. Without silica, both were about twice as far off as predicting no change. Against internal photoemission, the conduction edges of insulators other than silica lay 0.5 eV too low on silicon, on average, and 0.5 eV too high on germanium. Barriers for holes were 0.7 eV too high on average, and Al₂O₃'s and HfO₂'s on silicon 0.9 to 2.3 eV too high. Nine of the alloy channels weren't compared, SiGe among them. The channel's gap, which the barrier for electrons subtracts, is unchecked, as are the density, the permittivity and the bonds.", "properties": {}}, "caveats": ["The potential feels no long-range field, and it sets where the ions near the interface end up, and so the interface's dipole. Melting eight pairs again in r²SCAN moved their mean barriers by up to 0.7 eV, and the standard errors leave that out.", "A stack has a gap if r²SCAN gives it over 0.3 eV at its one k-point. The others are averaged in, and the mean is unsound if they are the majority.", "By our own rule, a cell is partly crystallised if its cations' strongest Bragg peak is over half a perfect crystal's. Glassy ones have 0.15 to 0.4 of it, and some lie between.", "The hybrid's gaps of these glasses can miss those of real films by about 2 eV either way. Silica's is 9.9 eV against a measured 8.9 (Afanas'ev and Stesmans, 2000)."], "this_stack": {"electron_barrier_ev": 0.46, "hole_barrier_ev": 3.355, "r2scan_gap_at_one_k_point_ev": 1.166}, "mean_of_all_stacks": {"electron_barrier_ev": 0.665, "hole_barrier_ev": 3.15, "percent_with_a_gap": 100.0}, "partly_crystallised": false, "strongest_bragg_peak_of_the_cations": 0.199, "mean_atom_of_the_channel_faces": {"bonds_to_insulator_anions": 2.25, "bonds_to_insulator_cations": 0.062, "bonds_along_the_face": 0.0, "share_with_under_four_bonds": 0.0}, "largest_force_left_ev_angstrom": 0.256, "quench_ps": 14.4, "structure_from_learned_potential": {"lattice_angstrom": [[11.336, 0.0, 0.0], [0.0, 11.336, 0.0], [0.0, 0.0, 33.407]], "sites_fractional": [["Ga", 0.9672, 0.98, 0.4232], ["Ga", 0.2703, 0.2715, 0.4242], ["Ga", 0.9724, 0.5071, 0.4212], ["Ga", 0.2751, 0.7651, 0.4247], ["Ga", 0.4638, 0.9897, 0.4289], ["Ga", 0.7809, 0.2922, 0.4272], ["Ga", 0.4737, 0.4717, 0.4217], ["Ga", 0.7614, 0.7699, 0.4269], ["As", 0.12, 0.3828, 0.3848], ["As", 0.3681, 0.125, 0.3817], ["As", 0.1226, 0.8735, 0.3859], ["As", 0.372, 0.6215, 0.3806], ["As", 0.6269, 0.3762, 0.3811], ["As", 0.8657, 0.1292, 0.3827], ["As", 0.6186, 0.8825, 0.387], ["As", 0.8689, 0.6422, 0.378], ["Ga", 0.0002, 0.2495, 0.341], ["Ga", 0.2461, 0.9988, 0.3403], ["Ga", 0.0041, 0.7543, 0.3387], ["Ga", 0.2452, 0.5001, 0.3393], ["Ga", 0.5008, 0.2486, 0.3403], ["Ga", 0.7448, 0.999, 0.3408], ["Ga", 0.5029, 0.7508, 0.3414], ["Ga", 0.7479, 0.5031, 0.3391], ["As", 0.125, 0.125, 0.2969], ["As", 0.375, 0.375, 0.2969], ["As", 0.125, 0.625, 0.2969], ["As", 0.375, 0.875, 0.2969], ["As", 0.625, 0.125, 0.2969], ["As", 0.875, 0.375, 0.2969], ["As", 0.625, 0.625, 0.2969], ["As", 0.875, 0.875, 0.2969], ["Ga", 0.0, 0.0, 0.2545], ["Ga", 0.25, 0.25, 0.2545], ["Ga", 0.0, 0.5, 0.2545], ["Ga", 0.25, 0.75, 0.2545], ["Ga", 0.5, 0.0, 0.2545], ["Ga", 0.75, 0.25, 0.2545], ["Ga", 0.5, 0.5, 0.2545], ["Ga", 0.75, 0.75, 0.2545], ["As", 0.125, 0.375, 0.2121], ["As", 0.375, 0.125, 0.2121], ["As", 0.125, 0.875, 0.2121], ["As", 0.375, 0.625, 0.2121], ["As", 0.625, 0.375, 0.2121], ["As", 0.875, 0.125, 0.2121], ["As", 0.625, 0.875, 0.2121], ["As", 0.875, 0.625, 0.2121], ["Ga", 0.0, 0.25, 0.1697], ["Ga", 0.25, 0.0, 0.1697], ["Ga", 0.0, 0.75, 0.1697], ["Ga", 0.25, 0.5, 0.1697], ["Ga", 0.5, 0.25, 0.1697], ["Ga", 0.75, 0.0, 0.1697], ["Ga", 0.5, 0.75, 0.1697], ["Ga", 0.75, 0.5, 0.1697], ["As", 0.125, 0.125, 0.1273], ["As", 0.375, 0.375, 0.1273], ["As", 0.125, 0.625, 0.1273], ["As", 0.375, 0.875, 0.1273], ["As", 0.625, 0.125, 0.1273], ["As", 0.875, 0.375, 0.1273], ["As", 0.625, 0.625, 0.1273], ["As", 0.875, 0.875, 0.1273], ["Ga", 0.0016, 0.9964, 0.0857], ["Ga", 0.2502, 0.2522, 0.0843], ["Ga", 0.9988, 0.5035, 0.083], ["Ga", 0.252, 0.7495, 0.0843], ["Ga", 0.4972, 0.9999, 0.0853], ["Ga", 0.7523, 0.248, 0.085], ["Ga", 0.4999, 0.4983, 0.0856], ["Ga", 0.7549, 0.7488, 0.0828], ["As", 0.126, 0.3786, 0.0415], ["As", 0.3724, 0.1238, 0.0427], ["As", 0.1261, 0.8749, 0.0419], ["As", 0.3745, 0.6185, 0.0432], ["As", 0.6252, 0.3738, 0.044], ["As", 0.883, 0.1248, 0.0451], ["As", 0.6217, 0.8756, 0.0437], ["As", 0.8881, 0.633, 0.0367], ["Ga", 0.9999, 0.2533, 0.0013], ["Ga", 0.2217, 0.025, 0.0015], ["Ga", 0.0429, 0.7415, 0.9919], ["Ga", 0.2552, 0.4948, 0.9979], ["Ga", 0.4895, 0.2605, 0.003], ["Ga", 0.7505, 0.0061, 0.0068], ["Ga", 0.516, 0.7282, 0.0047], ["Ga", 0.7588, 0.49, 0.0037], ["O", 0.0972, 0.6586, 0.5753], ["Ti", 0.875, 0.9347, 0.5093], ["O", 0.3015, 0.9668, 0.959], ["O", 0.3564, 0.5572, 0.5496], ["O", 0.9722, 0.169, 0.8802], ["O", 0.0802, 0.628, 0.89], ["O", 0.9998, 0.6533, 0.6788], ["O", 0.8803, 0.6633, 0.83], ["Ti", 0.879, 0.8648, 0.8189], ["O", 0.7993, 0.4307, 0.5246], ["O", 0.8578, 0.0604, 0.5463], ["Ti", 0.0924, 0.8532, 0.8948], ["O", 0.6232, 0.3645, 0.7404], ["O", 0.1242, 0.0045, 0.8993], ["O", 0.4099, 0.374, 0.8821], ["Ti", 0.3525, 0.3281, 0.932], ["O", 0.2713, 0.5674, 0.6349], ["Ti", 0.997, 0.7672, 0.7233], ["O", 0.8153, 0.4523, 0.4391], ["O", 0.9943, 0.0361, 0.4779], ["O", 0.6692, 0.1204, 0.9785], ["O", 0.1612, 0.813, 0.8397], ["O", 0.5466, 0.2153, 0.7906], ["O", 0.7625, 0.5002, 0.6787], ["O", 0.2648, 0.4742, 0.9388], ["Nb", 0.7724, 0.1425, 0.5872], ["O", 0.9029, 0.4505, 0.886], ["O", 0.3952, 0.3495, 0.4443], ["O", 0.4698, 0.655, 0.8259], ["Ti", 0.4927, 0.4356, 0.5695], ["O", 0.6717, 0.8, 0.9203], ["Ti", 0.4717, 0.5319, 0.86], ["O", 0.5514, 0.1045, 0.702], ["O", 0.8608, 0.355, 0.99], ["O", 0.5774, 0.5721, 0.8963], ["O", 0.6351, 0.3934, 0.5942], ["O", 0.7683, 0.2505, 0.8259], ["O", 0.1006, 0.9807, 0.6439], ["O", 0.1491, 0.7918, 0.7334], ["O", 0.8908, 0.6519, 0.746], ["O", 0.6369, 0.6321, 0.9852], ["O", 0.158, 0.6324, 0.9746], ["O", 0.9753, 0.5786, 0.4722], ["O", 0.2481, 0.7825, 0.9094], ["O", 0.9269, 0.8869, 0.6968], ["O", 0.8073, 0.6514, 0.5421], ["O", 0.3813, 0.8648, 0.4457], ["O", 0.493, 0.5381, 0.6804], ["O", 0.8412, 0.6754, 0.9184], ["Ti", 0.6263, 0.5035, 0.7076], ["Ti", 0.3925, 0.8789, 0.929], ["O", 0.3219, 0.811, 0.7905], ["O", 0.3187, 0.2035, 0.8275], ["Nb", 0.6525, 0.7536, 0.5402], ["O", 0.4912, 0.5604, 0.4694], ["O", 0.9308, 0.8544, 0.8736], ["Nb", 0.9296, 0.5105, 0.6687], ["O", 0.683, 0.2502, 0.4688], ["O", 0.8538, 0.021, 0.8229], ["Ti", 0.0362, 0.3158, 0.5894], ["Ti", 0.0984, 0.1533, 0.921], ["O", 0.4003, 0.3907, 0.6105], ["O", 0.4718, 0.3034, 0.6814], ["Nb", 0.616, 0.1109, 0.9252], ["O", 0.5437, 0.1627, 0.8732], ["Ti", 0.4633, 0.2581, 0.8428], ["Nb", 0.8534, 0.3556, 0.9299], ["O", 0.6492, 0.8021, 0.5887], ["O", 0.2624, 0.6798, 0.4739], ["O", 0.7414, 0.8054, 0.7965], ["O", 0.4952, 0.2367, 0.9468], ["Ti", 0.925, 0.6073, 0.8779], ["Ti", 0.168, 0.864, 0.7838], ["O", 0.0156, 0.2701, 0.5351], ["Ti", 0.365, 0.459, 0.661], ["O", 0.9883, 0.4233, 0.7129], ["O", 0.9906, 0.8437, 0.7805], ["Nb", 0.3971, 0.6463, 0.5019], ["O", 0.2547, 0.4156, 0.6987], ["O", 0.3485, 0.1954, 0.7446], ["Ti", 0.8186, 0.8624, 0.9212], ["Ti", 0.6765, 0.6415, 0.932], ["O", 0.6002, 0.572, 0.5546], ["Nb", 0.5643, 0.2036, 0.5016], ["O", 0.1497, 0.4204, 0.5728], ["O", 0.104, 0.1176, 0.9772], ["O", 0.3522, 0.1066, 0.6403], ["O", 0.8529, 0.2835, 0.5911], ["O", 0.4826, 0.3307, 0.5294], ["O", 0.7252, 0.6708, 0.469], ["Ti", 0.1257, 0.3365, 0.7158], ["O", 0.3206, 0.5986, 0.8744], ["O", 0.2389, 0.2266, 0.9166], ["Ti", 0.4983, 0.1642, 0.6515], ["O", 0.7485, 0.4828, 0.9462], ["O", 0.7233, 0.8846, 0.5144], ["O", 0.4187, 0.8729, 0.8701], ["Ti", 0.9464, 0.9365, 0.6457], ["O", 0.1359, 0.1971, 0.6886], ["O", 0.0147, 0.404, 0.6364], ["O", 0.5235, 0.9841, 0.9314], ["O", 0.8459, 0.0528, 0.6283], ["O", 0.0218, 0.8166, 0.9429], ["O", 0.4895, 0.7701, 0.5209], ["Ti", 0.6759, 0.349, 0.7993], ["Nb", 0.7511, 0.4933, 0.5723], ["Ti", 0.9459, 0.7098, 0.5744], ["O", 0.9404, 0.2724, 0.4515], ["O", 0.1787, 0.023, 0.7812], ["O", 0.8296, 0.9139, 0.9705], ["O", 0.1347, 0.2888, 0.768], ["O", 0.6238, 0.1501, 0.62], ["O", 0.8641, 0.8801, 0.4503], ["Nb", 0.0353, 0.1991, 0.4867], ["O", 0.9221, 0.8082, 0.6149], ["Nb", 0.7703, 0.6462, 0.781], ["O", 0.6438, 0.1427, 0.5439], ["Ti", 0.188, 0.1141, 0.6461], ["O", 0.0067, 0.2853, 0.9439], ["Nb", 0.5058, 0.2272, 0.7347], ["Ti", 0.2174, 0.5556, 0.5843], ["Ti", 0.8312, 0.1343, 0.8612], ["O", 0.7528, 0.2444, 0.909], ["O", 0.5461, 0.4072, 0.8276], ["O", 0.4445, 0.756, 0.9564], ["Ti", 0.8254, 0.5523, 0.4845], ["Ti", 0.2115, 0.6205, 0.9195], ["O", 0.9573, 0.8265, 0.5351], ["O", 0.365, 0.3629, 0.9886], ["O", 0.7559, 0.0215, 0.8995], ["O", 0.1232, 0.1936, 0.605], ["Nb", 0.3383, 0.7593, 0.8439], ["O", 0.7569, 0.4851, 0.7989], ["O", 0.1865, 0.215, 0.4679], ["O", 0.8698, 0.5589, 0.6067], ["O", 0.643, 0.6188, 0.7435], ["Ti", 0.2343, 0.1719, 0.7832], ["O", 0.492, 0.0818, 0.4745]]}, "structure_after_r2scan": {"lattice_angstrom": [[11.336, 0.0, 0.0], [0.0, 11.336, 0.0], [0.0, 0.0, 33.407]], "sites_fractional": [["Ga", 0.9802, 0.9808, 0.4194], ["Ga", 0.2675, 0.2669, 0.4274], ["Ga", 0.9836, 0.5031, 0.4185], ["Ga", 0.2738, 0.7563, 0.4239], ["Ga", 0.4714, 0.9711, 0.4311], ["Ga", 0.7874, 0.2865, 0.4267], ["Ga", 0.472, 0.4702, 0.4197], ["Ga", 0.772, 0.7624, 0.427], ["As", 0.1232, 0.3742, 0.3844], ["As", 0.3706, 0.1172, 0.3857], ["As", 0.1304, 0.8711, 0.384], ["As", 0.3711, 0.6186, 0.3785], ["As", 0.6294, 0.3739, 0.3819], ["As", 0.8706, 0.1281, 0.3818], ["As", 0.6235, 0.8745, 0.3877], ["As", 0.8744, 0.6383, 0.3772], ["Ga", 0.0003, 0.2489, 0.3397], ["Ga", 0.2506, 0.0014, 0.3399], ["Ga", 0.0059, 0.7543, 0.3378], ["Ga", 0.2434, 0.4967, 0.3385], ["Ga", 0.5003, 0.2461, 0.3416], ["Ga", 0.745, 0.9987, 0.3408], ["Ga", 0.5025, 0.7495, 0.3407], ["Ga", 0.747, 0.5013, 0.339], ["As", 0.125, 0.125, 0.2969], ["As", 0.375, 0.375, 0.2969], ["As", 0.125, 0.625, 0.2969], ["As", 0.375, 0.875, 0.2969], ["As", 0.625, 0.125, 0.2969], ["As", 0.875, 0.375, 0.2969], ["As", 0.625, 0.625, 0.2969], ["As", 0.875, 0.875, 0.2969], ["Ga", 0.0, 0.0, 0.2545], ["Ga", 0.25, 0.25, 0.2545], ["Ga", 0.0, 0.5, 0.2545], ["Ga", 0.25, 0.75, 0.2545], ["Ga", 0.5, 0.0, 0.2545], ["Ga", 0.75, 0.25, 0.2545], ["Ga", 0.5, 0.5, 0.2545], ["Ga", 0.75, 0.75, 0.2545], ["As", 0.125, 0.375, 0.2121], ["As", 0.375, 0.125, 0.2121], ["As", 0.125, 0.875, 0.2121], ["As", 0.375, 0.625, 0.2121], ["As", 0.625, 0.375, 0.2121], ["As", 0.875, 0.125, 0.2121], ["As", 0.625, 0.875, 0.2121], ["As", 0.875, 0.625, 0.2121], ["Ga", 0.0, 0.25, 0.1697], ["Ga", 0.25, 0.0, 0.1697], ["Ga", 0.0, 0.75, 0.1697], ["Ga", 0.25, 0.5, 0.1697], ["Ga", 0.5, 0.25, 0.1697], ["Ga", 0.75, 0.0, 0.1697], ["Ga", 0.5, 0.75, 0.1697], ["Ga", 0.75, 0.5, 0.1697], ["As", 0.125, 0.125, 0.1273], ["As", 0.375, 0.375, 0.1273], ["As", 0.125, 0.625, 0.1273], ["As", 0.375, 0.875, 0.1273], ["As", 0.625, 0.125, 0.1273], ["As", 0.875, 0.375, 0.1273], ["As", 0.625, 0.625, 0.1273], ["As", 0.875, 0.875, 0.1273], ["Ga", 0.001, 0.9967, 0.0856], ["Ga", 0.2493, 0.2522, 0.0843], ["Ga", 0.9981, 0.5034, 0.0831], ["Ga", 0.252, 0.7493, 0.0848], ["Ga", 0.4963, 0.0012, 0.085], ["Ga", 0.7515, 0.2475, 0.0847], ["Ga", 0.4996, 0.4982, 0.0857], ["Ga", 0.7538, 0.7499, 0.0828], ["As", 0.1225, 0.3758, 0.0412], ["As", 0.3699, 0.1239, 0.0418], ["As", 0.1263, 0.874, 0.0424], ["As", 0.3711, 0.6164, 0.0435], ["As", 0.623, 0.3729, 0.0432], ["As", 0.8798, 0.122, 0.0438], ["As", 0.6199, 0.876, 0.043], ["As", 0.8855, 0.6323, 0.0365], ["Ga", 0.9938, 0.2531, 0.0004], ["Ga", 0.2184, 0.0235, 0.0011], ["Ga", 0.0421, 0.7377, 0.9936], ["Ga", 0.2511, 0.4925, 0.9978], ["Ga", 0.4829, 0.2644, 0.0025], ["Ga", 0.7481, 0.0031, 0.0043], ["Ga", 0.5113, 0.7281, 0.0055], ["Ga", 0.7552, 0.4908, 0.003], ["O", 0.1412, 0.6516, 0.5644], ["Ti", 0.9053, 0.9301, 0.503], ["O", 0.2964, 0.9629, 0.9586], ["O", 0.3924, 0.5766, 0.5422], ["O", 0.9655, 0.163, 0.8796], ["O", 0.0718, 0.6347, 0.8912], ["O", 0.0117, 0.6289, 0.6768], ["O", 0.8847, 0.6635, 0.8279], ["Ti", 0.8822, 0.8589, 0.8162], ["O", 0.8226, 0.4093, 0.5201], ["O", 0.8987, 0.076, 0.5323], ["Ti", 0.085, 0.8481, 0.896], ["O", 0.6385, 0.3532, 0.7401], ["O", 0.1179, 0.0007, 0.8996], ["O", 0.3967, 0.3679, 0.8786], ["Ti", 0.3449, 0.3275, 0.9298], ["O", 0.2924, 0.5981, 0.6322], ["Ti", 0.0079, 0.75, 0.7187], ["O", 0.8319, 0.4445, 0.4379], ["O", 0.0265, 0.0233, 0.4718], ["O", 0.6711, 0.1208, 0.9759], ["O", 0.157, 0.811, 0.8383], ["O", 0.5535, 0.2124, 0.7897], ["O", 0.7794, 0.479, 0.6769], ["O", 0.2554, 0.4697, 0.9367], ["Nb", 0.797, 0.1262, 0.5801], ["O", 0.8992, 0.4537, 0.8861], ["O", 0.3896, 0.3552, 0.4445], ["O", 0.4655, 0.6511, 0.8267], ["Ti", 0.5185, 0.4422, 0.5621], ["O", 0.6526, 0.7957, 0.9167], ["Ti", 0.4628, 0.5264, 0.8594], ["O", 0.5876, 0.0752, 0.7042], ["O", 0.8585, 0.3588, 0.9885], ["O", 0.5583, 0.564, 0.8993], ["O", 0.6431, 0.3868, 0.5923], ["O", 0.7705, 0.2484, 0.8249], ["O", 0.1401, 0.9528, 0.6315], ["O", 0.1551, 0.7687, 0.7335], ["O", 0.9009, 0.6414, 0.7445], ["O", 0.6341, 0.6343, 0.9854], ["O", 0.1573, 0.6288, 0.9749], ["O", 0.993, 0.5735, 0.4698], ["O", 0.246, 0.7789, 0.908], ["O", 0.9583, 0.8706, 0.687], ["O", 0.852, 0.6261, 0.5421], ["O", 0.3992, 0.8347, 0.45], ["O", 0.5085, 0.5212, 0.6788], ["O", 0.827, 0.6761, 0.9164], ["Ti", 0.6422, 0.486, 0.7051], ["Ti", 0.3893, 0.8763, 0.929], ["O", 0.3213, 0.8028, 0.7904], ["O", 0.3179, 0.2048, 0.8182], ["Nb", 0.6836, 0.7337, 0.5392], ["O", 0.5013, 0.5757, 0.4633], ["O", 0.9243, 0.8487, 0.8735], ["Nb", 0.9449, 0.4854, 0.6654], ["O", 0.6783, 0.2413, 0.4652], ["O", 0.8526, 0.0135, 0.8214], ["Ti", 0.0984, 0.3064, 0.5897], ["Ti", 0.0927, 0.1482, 0.921], ["O", 0.4113, 0.4245, 0.6037], ["O", 0.5185, 0.2687, 0.6769], ["Nb", 0.6063, 0.115, 0.9244], ["O", 0.5334, 0.1614, 0.8715], ["Ti", 0.4582, 0.2557, 0.8391], ["Nb", 0.8464, 0.355, 0.9286], ["O", 0.6761, 0.7639, 0.5894], ["O", 0.2625, 0.6761, 0.473], ["O", 0.7458, 0.7989, 0.7927], ["O", 0.49, 0.2385, 0.9458], ["Ti", 0.9183, 0.6106, 0.8775], ["Ti", 0.1688, 0.8554, 0.7823], ["O", 0.0334, 0.2722, 0.5416], ["Ti", 0.3732, 0.4765, 0.654], ["O", 0.9985, 0.3998, 0.7099], ["O", 0.9917, 0.8416, 0.7769], ["Nb", 0.4156, 0.6754, 0.4931], ["O", 0.2672, 0.3942, 0.6845], ["O", 0.3744, 0.1699, 0.7368], ["Ti", 0.7965, 0.8638, 0.9164], ["Ti", 0.6637, 0.6389, 0.9319], ["O", 0.6408, 0.5527, 0.5467], ["Nb", 0.5729, 0.189, 0.5009], ["O", 0.1953, 0.4216, 0.5753], ["O", 0.0993, 0.1151, 0.9767], ["O", 0.3956, 0.0728, 0.6397], ["O", 0.8412, 0.2772, 0.587], ["O", 0.4995, 0.3219, 0.5274], ["O", 0.7475, 0.6683, 0.472], ["Ti", 0.1356, 0.312, 0.6985], ["O", 0.3104, 0.5947, 0.8729], ["O", 0.234, 0.2219, 0.9165], ["Ti", 0.5422, 0.1254, 0.6521], ["O", 0.7404, 0.481, 0.9454], ["O", 0.768, 0.8718, 0.5216], ["O", 0.4146, 0.8698, 0.8698], ["Ti", 0.9857, 0.9139, 0.6355], ["O", 0.1623, 0.1601, 0.6796], ["O", 0.0502, 0.3586, 0.6408], ["O", 0.5178, 0.9856, 0.932], ["O", 0.8942, 0.0335, 0.6147], ["O", 0.0296, 0.8142, 0.9447], ["O", 0.5297, 0.7736, 0.5191], ["Ti", 0.6763, 0.3471, 0.7993], ["Nb", 0.7832, 0.4561, 0.5705], ["Ti", 0.992, 0.7079, 0.56], ["O", 0.9279, 0.2513, 0.4601], ["O", 0.1859, 0.0126, 0.7749], ["O", 0.8182, 0.909, 0.9659], ["O", 0.1551, 0.2717, 0.7517], ["O", 0.6636, 0.1146, 0.6177], ["O", 0.8717, 0.8824, 0.4473], ["Nb", 0.031, 0.1854, 0.493], ["O", 0.9591, 0.7841, 0.6053], ["Nb", 0.7768, 0.6403, 0.7783], ["O", 0.666, 0.1237, 0.54], ["Ti", 0.2312, 0.0837, 0.6389], ["O", 0.9968, 0.2792, 0.9429], ["Nb", 0.532, 0.2051, 0.732], ["Ti", 0.2649, 0.5621, 0.5795], ["Ti", 0.8272, 0.1289, 0.8596], ["O", 0.7465, 0.2432, 0.9072], ["O", 0.5441, 0.4039, 0.8272], ["O", 0.4385, 0.7536, 0.9571], ["Ti", 0.8466, 0.5424, 0.4842], ["Ti", 0.2062, 0.619, 0.9195], ["O", 0.0072, 0.8267, 0.5251], ["O", 0.3621, 0.3667, 0.9865], ["O", 0.743, 0.0194, 0.8961], ["O", 0.1899, 0.1798, 0.5983], ["Nb", 0.3323, 0.7561, 0.8445], ["O", 0.7538, 0.4867, 0.8009], ["O", 0.1764, 0.2187, 0.4708], ["O", 0.9021, 0.5049, 0.6065], ["O", 0.6566, 0.6065, 0.7387], ["Ti", 0.248, 0.1601, 0.7721], ["O", 0.4933, 0.0682, 0.4758]]}, "definitions": "The barrier for holes is the channel's valence edge less the insulator's, and that for electrons is the insulator's conduction edge less the channel's. By our own rule, the glass's valence edge passes over one filled level for every 20 anions, which in oxides usually puts it 0.2 to 0.7 eV under the highest, and with nitrogen can put it further. Its conduction edge passes over up to as many empty levels that are spread over fewer than ten atoms.", "run_times": ["r²SCAN and HSE06 on the channel's crystal in our DFT code (8 atoms): 46 s on 16 vCPUs (Intel Xeon).", "melt, quench and vibrations of the glass with PET-MAD, 6 runs (104 atoms): 1,478 to 1,916 s each on 4 vCPUs (AMD EPYC).", "r²SCAN relaxation of the glass in our DFT code, 6 runs (104 atoms): 357 to 1,342 s each on 16 vCPUs (AMD EPYC, Intel Xeon).", "levels of the glass in our DFT code, once with HSE06 and twice with dielectric-dependent PBE0, 6 runs (104 atoms): 288 to 648 s each on 16 vCPUs (AMD EPYC).", "melt and quench of the insulator on the channel with PET-MAD, 10 runs (226 atoms): 824 to 3,261 s each on 16 vCPUs (AMD EPYC).", "r²SCAN relaxation of the stack in our DFT code, 10 runs (226 atoms): 227 to 1,166 s each on 16 vCPUs (AMD EPYC, Intel Xeon)."]}